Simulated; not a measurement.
{"formula": "BaGe2", "space_group": "Pnma", "property": "surface energy and band edges", "of": {"face": "(1 0 0)", "termination": "Ba, with Ge at 0.59 Å beneath it as cut"}, "method": {"name": "r²SCAN on a slab, with HSE06 for the band edges that are marked so", "program": "dft", "known_error": "In our tests on ten faces, ionisation energies were on average 0.4 eV off in HSE06 and 0.8 in r²SCAN, and up to 1.1 and 1.7 too low (MgO), and seven faces' affinities 0.3 and 0.4 eV off on average, and up to 0.9 and 1.2; the surface energy is untested."}, "notes": ["The cut breaks 20.0 Ba–Ge (3.41 to 3.89 Å) bonds per nm², for the two new faces together.", "The slab is bare and stoichiometric. A learned potential (PET-OMat) chose its cut and starting positions, from which r²SCAN relaxed it, with its middle held. A reconstruction may have been missed."], "structure": {"cell": {"a": 9.181, "b": 6.844, "c": 11.704}, "sites": [["Ba", "4c", 0.0137, 0.25, 0.1918], ["Ba", "4c", 0.3457, 0.25, 0.9057], ["Ge", "4c", 0.1955, 0.25, 0.4608], ["Ge", "4c", 0.422, 0.25, 0.5908], ["Ge", "8d", 0.1933, 0.0647, 0.6482]], "relaxed_in": "r²SCAN", "starting_structure": "a calculated one from the Materials Project", "slab": {"atoms": 72, "thickness_A": 27.5, "surface_cell": {"a": 6.84, "b": 11.7, "gamma": 90.0}}}, "values": {"surface_energy_J_per_m2": 0.51, "ionisation_energy_eV": 3.33, "electron_affinity_eV": 2.51, "ionisation_energy_hse06_eV": 3.43, "electron_affinity_hse06_eV": 2.44, "gap_at_face_eV": 0.81, "tensile_surface_stress_averaged_over_directions_N_per_m": 0.5, "outer_atoms_move_out_from_slab_middle_A": {"Ba": -0.3}}, "ground_state": {"method": "r²SCAN", "program": "dft", "energy_above_hull_meV_per_atom": 0, "magnetic_order": "none"}, "notes_on_the_results": {"notes": ["Another cut of this face gives 0.51 J/m².", "The remaining notes are on the crystal's structure and ground state.", "At its size, the gap in r²SCAN is typically 20 to 40% too narrow, by our tests, and can be under half the real one."]}, "run_times": {"this_property": ["The learned potential PET-OMat, first guess at the structure, which DFT may not use (24 atoms): 9 s on 4 vCPUs (AMD EPYC).", "The learned potential PET-OMat, screening and relaxations of candidate slabs, 4 runs (at most 128 atoms): from 65 s (1 face) to 5.8 min (13 faces) on 16 vCPUs, summing to 9.2 min.", "r²SCAN relaxation in a fixed cell (24 atoms, 12 k-points, cell with vacuum, 5 steps): 49 s on 4 vCPUs (Intel Xeon 6975P-C).", "r²SCAN relaxation in a fixed cell, 9 runs (cell with vacuum): from 44 s (48 atoms, 8 k-points, 5 steps) to 2.0 min (72 atoms, 8 k-points, 6 steps) on 16 vCPUs (AMD EPYC), summing to 11 min.", "r²SCAN single point, 4 runs (24 atoms): from 38 s to 71 s (both of those: 60 k-points) on 4 vCPUs, summing to 3.2 min.", "r²SCAN single point, 14 runs: from 16 s (24 atoms, 50 k-points) to 74 s (72 atoms, 10 k-points, cell with vacuum) on 16 vCPUs (AMD EPYC), summing to 9.4 min.", "r²SCAN single point with band energies, 5 runs (bands at 14 k-points, cell with vacuum): from 93 s (48 atoms, 20 k-points) to 2.7 min (72 atoms, 10 k-points) on 16 vCPUs (AMD EPYC), summing to 11 min.", "r²SCAN single point with band energies, 2 runs (24 atoms, bands at 1 k-point): 26 s (24 k-points) and 35 s (32 k-points) on 4 vCPUs (AMD EPYC).", "HSE06 single point with band energies (24 atoms, 18 k-points, bands at 3 k-points): 37 s on 32 vCPUs (AMD EPYC).", "HSE06 single point, 5 runs (6 k-points, cell with vacuum): from 78 s (24 atoms) to 6.2 min (48 atoms) on 16 vCPUs (AMD EPYC), summing to 19 min.", "Together these used 17 vCPU-hours.", "These runs were for 5 cuts of its faces together."]}}